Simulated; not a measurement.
{"formula": "MnRhSn", "space_group": "P6_3/mmc", "property": "optical response and colour of a metal", "method": {"name": "r²SCAN", "program": "dft", "known_error": "In our tests on 21 metals, its reflectance near 633 nm missed the measured one by 4 percentage points in the median, but by 19 to 28 in copper, TiN and AuAl₂, and in an earlier test by 38 in VN."}, "notes": ["The spectrum is that of independent particles, without local fields or spin–orbit coupling. The free electrons' damping isn't calculated, but taken as 0.1 eV. The transitions between bands are smeared by 0.1 eV, and their lifetimes, which would smooth peaks and dips, are left out.", "A reflectance is a flat surface's at normal incidence, and the colour is that of its mirror reflection in daylight. They and ε are means over polarisations. The film is free-standing and has that mean ε, and the sunlight is AM1.5G. The sphere is far smaller than the wavelength, and a value for a range is a mean over photon energy.", "These are the figures of the magnetic order that is given, and can change much with that order. The plasma energy and colour can be far off if the moments are false.", "The lowest plasmon is taken as the first energy at which ε₁ rises through zero with an ε₂ under 2, or under 5 if that zero is sharp. The strongest peak of energy loss can lie far higher. Over 8 eV ε₁ often grazes zero, so the plasmon can be many eV wide, and another zero could have counted. Its energy hasn't been tested against measurement.", "The remaining notes are on the crystal's structure and ground state.", "r²SCAN can give a metal moments that are too large, or that the real one lacks, and can choose the wrong order.", "r²SCAN's large moments on Mn made several metals' volumes over 5% too large in our tests."], "caution": "The crystal's structure or ground state is in some doubt; see the notes after the results.", "structure": {"cell": {"a": 4.521, "c": 5.63}, "sites": [["Mn", "2a", 0, 0, 0], ["Rh", "2c", "1/3", "2/3", 0.25], ["Sn", "2d", "1/3", "2/3", 0.75]], "relaxed_in": "r²SCAN", "starting_structure": "a calculated one from the Alexandria database"}, "values": {"unscreened_plasma_energy_of_free_electrons_eV": 5.87, "least_unscreened_plasma_energy_over_polarisations_eV": 5.75, "polarisation_of_plasmon_and_onset": "none, as they are those of the mean ε", "lowest_plasmon_eV": 17.44, "interband_onset_eV": null, "reflectance_percent": {"450 nm": 42, "550 nm": 48, "633 nm": 52, "650 nm": 53}, "permittivity_at_633_nm": {"ε1": -2.3, "ε2": 15}, "interband_ε2": {"0.5 eV": 20, "0.75 eV": 10, "1 eV": 9.9, "1.25 eV": 13, "1.5 eV": 18, "2 eV": 14, "3 eV": 10, "5 eV": 8.9}, "plasmonic_quality_−ε1/ε2_at_633_nm": 0.15, "colour_CIELAB": {"L*": 75, "a*": 2, "b*": 7, "C*": 7}, "sunlight_absorbed_by_an_opaque_piece_percent": 44, "daylight_through_a_10_nm_film_percent": 33, "width_of_hyperbolic_range_eV": 0.0, "absorption_of_a_small_sphere_in_water_um2_per_um3": {"400 to 700 nm": 19, "700 to 1350 nm": 8.1}, "mean_interband_ε2_from_800_to_2500_nm": 13}, "ground_state": {"method": "r²SCAN", "program": "dft", "energy_above_hull_meV_per_atom": 27, "magnetic_order": "ferromagnetic"}, "notes_on_the_results": {"notes": ["The free electrons' plasma energy is 5.87 eV (5.7 across c and 6.1 along c). The mean ε₁ first rises through zero at 1.39 eV, but with an ε₂ of 17 that is too damped to count as a plasmon. The lowest zero that is sharp, or has little loss, is the plasmon at 17.44 eV.", "Up to 8 eV, the mean ε₂ of the transitions between bands has a local peak of 19 at 1.6 eV. It is already over 1 at 0.3 eV, the lowest energy that is looked at, so no onset is given. A clear window, in which it stays under 1 just above the plasmon, is looked for only where the plasmon lies under 5 eV.", "At 633 nm, by axis, ε is 0.81 + 14i across c and −8.4 + 15i along c. Depending on the polarisation, it reflects 47% across c and 63% along c, a contrast of 15 points by the unrounded values.", "The absorption of a small sphere of it in water has no strong, clear peak between 0.5 and 5 eV, but rises to 48 μm² per μm³ by 5 eV. The sphere's plasmon needs ε₁ near −3.5 and a small ε₂.", "From 5.48 eV to 6.84 eV, ε₁ is negative for one polarisation and positive for another, and that is the widest of several such stretches. But to count as hyperbolic it has to be larger in size than ε₂ in both, and no such range is 0.05 eV wide. Within that stretch it comes nearest at 6.24 eV, where ε is 1.3 + 7.6i across c and −1.2 + 6.7i along c.", "The remaining notes are on the crystal's structure and ground state.", "Learned potentials relaxed some other structures of this formula and put them higher, and DFT didn't calculate them, so one may still be lower."]}, "run_times": {"this_property": ["r²SCAN single point with independent-particle optics (6 atoms, 1,296 k-points, 103 bands, k·p interpolation between the k-points, spin-polarised): 2.5 min on 4 vCPUs (AMD EPYC)."]}}